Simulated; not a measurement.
{"formula": "LaY2Mg3Pt3", "space_group": "Amm2", "property": "optical response and colour of a metal", "method": {"name": "r²SCAN", "program": "dft", "known_error": "In our tests on 21 metals, its reflectance near 633 nm missed the measured one by 4 percentage points in the median, but by 19 to 28 in copper, TiN and AuAl₂, and in an earlier test by 38 in VN."}, "notes": ["The spectrum is that of independent particles, without local fields or spin–orbit coupling. The free electrons' damping isn't calculated, but taken as 0.1 eV. The transitions between bands are smeared by 0.1 eV, and their lifetimes, which would smooth peaks and dips, are left out.", "A reflectance is a flat surface's at normal incidence, and the colour is that of its mirror reflection in daylight. They and ε are means over polarisations. The film is free-standing and has that mean ε, and the sunlight is AM1.5G. The sphere is far smaller than the wavelength, and a value for a range is a mean over photon energy. The dip is the lowest clear local minimum from 390 to 750 nm, and its place is only rough.", "r²SCAN misplaces the f levels of La, so the transitions from or to them are unreliable.", "The lowest plasmon is taken as the first energy at which ε₁ rises through zero with an ε₂ under 2, or under 5 if that zero is sharp. The strongest peak of energy loss can lie far higher. Over 8 eV ε₁ often grazes zero, so the plasmon can be many eV wide, and another zero could have counted. Its energy hasn't been tested against measurement."], "structure": {"cell": {"a": 4.096, "b": 12.817, "c": 7.533}, "sites": [["La", "2a", 0, 0, 0], ["Y", "4d", 0, 0.2041, 0.3756], ["Mg", "2b", 0.5, 0, 0.3455], ["Mg", "4e", 0.5, 0.1232, 0.6985], ["Pt", "2a", 0, 0, 0.5741], ["Pt", "4e", 0.5, 0.1699, 0.0822]], "relaxed_in": "r²SCAN", "starting_structure": "a calculated one from the Open Quantum Materials Database"}, "values": {"unscreened_plasma_energy_of_free_electrons_eV": 3.15, "least_unscreened_plasma_energy_over_polarisations_eV": 2.43, "polarisation_of_plasmon_and_onset": "along a", "lowest_plasmon_eV": 11.94, "interband_onset_eV": null, "reflectance_percent": {"450 nm": 47, "550 nm": 58, "633 nm": 56, "650 nm": 55}, "permittivity_at_633_nm": {"ε1": -3.0, "ε2": 19}, "dip_in_reflectance": {"wavelength_nm": 390, "reflectance_percent": 37}, "interband_ε2": {"0.5 eV": 82, "0.75 eV": 53, "1 eV": 42, "1.25 eV": 25, "1.5 eV": 15, "2 eV": 19, "3 eV": 7.9, "5 eV": 6.0}, "plasmonic_quality_−ε1/ε2_at_633_nm": 0.15, "colour_CIELAB": {"L*": 81, "a*": -4, "b*": 10, "C*": 11}, "sunlight_absorbed_by_an_opaque_piece_percent": 39, "daylight_through_a_10_nm_film_percent": 29, "width_of_hyperbolic_range_eV": 0.0, "absorption_of_a_small_sphere_in_water_um2_per_um3": {"400 to 700 nm": 23, "700 to 1350 nm": 6.5}, "mean_interband_ε2_from_800_to_2500_nm": 40}, "ground_state": {"method": "r²SCAN", "program": "dft", "energy_above_hull_meV_per_atom": 11, "magnetic_order": "none"}, "notes_on_the_results": {"notes": ["The free electrons' plasma energy is 3.15 eV (4.1 along a, 2.7 along b and 2.4 along c). The plasmon is given for light polarised along a, where the crystal conducts best. That polarisation's ε₁ first rises through zero at 2.72 eV, but with an ε₂ of 9.2 that is too damped to count as a plasmon. The lowest zero that is sharp, or has little loss, is the plasmon at 11.94 eV.", "Up to 8 eV, the mean ε₂ of the transitions between bands has a local peak of 10 at 3.6 eV. For light polarised along a, the ε₂ of the transitions between bands is already over 1 at 0.3 eV, the lowest energy that is looked at, so no onset is given. A clear window, in which it stays under 1 just above the plasmon, is looked for only where the plasmon lies under 5 eV.", "At 633 nm, depending on the polarisation, it reflects 55% along a, 57% along b and 57% along c, a contrast of 2 points.", "Between 0.5 and 5 eV, a small sphere of it in water absorbs with its most prominent peak at 2.90 eV, where its cross-section for each volume is 37 μm² per μm³ and ε is −2.1 + 6.6i for the polarisation that absorbs most. By 5 eV that cross-section has risen further, to 77. The sphere's plasmon needs ε₁ near −3.5 and a small ε₂.", "From 2.72 eV to 3.11 eV, ε₁ is negative for one polarisation and positive for another, and that is the widest of several such stretches. But to count as hyperbolic it has to be larger in size than ε₂ in both, and no such range is 0.05 eV wide. Within that stretch it comes nearest at 3.08 eV, where ε is 0.36 + 9.6i along a, 0.37 + 7.9i along b and −0.39 + 6.5i along c."]}, "run_times": {"this_property": ["r²SCAN single point with independent-particle optics (9 atoms, 324 k-points, 155 bands, k·p interpolation between the k-points): 3.5 min on 4 vCPUs (AMD EPYC)."]}}